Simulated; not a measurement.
{"formula": "HfIrAuZn", "space_group": "I-4m2", "property": "Bader charges", "method": {"name": "r²SCAN, with Bader's analysis of the density", "program": "our DFT code", "known_error": "In our tests on over 100 crystals, our DFT code's and VASP's mean charges of an element differed by 0.01 e in the median, and by about 0.3 e at most, in perchlorates, where our DFT code's match a calculation with all the electrons."}, "notes": ["A Bader charge is not an oxidation state: in a salt it's usually smaller, and in an alloy it also counts how the atoms share the space.", "Our own script averages the atoms' charges, and gives any maximum of the density on a bond between two like atoms of a non-metal or metalloid to those atoms.", "Electrons between the atoms, as in an electride, count as an atom's unless the density has a maximum there.", "The values leave out spin–orbit coupling."], "values": {"mean_charges_e": {"Hf": 1.8, "Ir": -1.19, "Au": -0.89, "Zn": 0.28}, "mean_basin_volumes_Å3": {"Hf": 12.3, "Ir": 20.8, "Au": 19.5, "Zn": 12.1}}, "structure": {"cell": {"a": 4.069, "c": 7.802}, "sites": [["Hf", "2a", 0, 0, 0], ["Ir", "2c", 0, 0.5, 0.25], ["Au", "2d", 0, 0.5, 0.75], ["Zn", "2b", 0, 0, 0.5]], "relaxed_in": "r²SCAN", "starting_structure": "a calculated one from the Alexandria database"}, "ground_state": {"method": "r²SCAN", "program": "our DFT code", "energy_above_hull_meV_per_atom": 100, "magnetic_order": "none"}, "notes_on_the_results": {"notes": ["The remaining notes are on the crystal's structure and ground state.", "Spin–orbit coupling takes the ground state's density of states at the Fermi level from 0.14 to 0.10 per eV per atom."]}, "run_times": {"this_property": ["Our DFT code, r²SCAN single point with Bader charges (4 atoms, 3,456 k-points): 28 s on 4 vCPUs (AMD EPYC)."]}}